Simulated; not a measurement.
{"formula": "C10H12AgN7O3", "space_group": "P-1", "property": "refractive index and optical absorption", "method": {"name": "r²SCAN+rVV10 by independent particles, moved to HSE06's gap, without excitons, local fields, phonons or spin–orbit coupling", "program": "dft", "known_error": "In our tests on 54 crystals with direct gaps over 1.2 eV, it missed the refractive index measured below the gap by 3% on average, while Abbe numbers were about a quarter too high, and absorption near the edge was often only half the measured."}, "notes": ["Local fields would lower the index and the absorption most for light polarised perpendicular to its chains.", "The onsets share the error of HSE06's gap. In our tests on 80 compounds of Cu or Ag, HSE06 missed the measured gap by 0.35 eV on average, and was usually too narrow.", "Coordinates of k are in the reciprocal axes of the conventional cell.", "The remaining notes are on the crystal's structure and ground state.", "r²SCAN+rVV10 puts Cu's and Ag's filled d levels too high, so such a compound's gap is typically 0.6 to 1.1 eV too narrow, and can close."], "structure": {"cell": {"a": 8.719, "b": 9.079, "c": 9.661, "alpha": 69.99, "beta": 84.59, "gamma": 61.75}, "sites": [["Ag", "2i", 0.1706, 0.2229, 0.0902], ["C", "2i", 0.0785, 0.2442, 0.5354], ["C", "2i", 0.0752, 0.7683, 0.4383], ["C", "2i", 0.0794, 0.8012, 0.6612], ["C", "2i", 0.1508, 0.2248, 0.4051], ["C", "2i", 0.3224, 0.3524, 0.8053], ["C", "2i", 0.3416, 0.7853, 0.7485], ["C", "2i", 0.3774, 0.0657, 0.8499], ["C", "2i", 0.4204, 0.7677, 0.8905], ["C", "2i", 0.434, 0.3418, 0.6932], ["C", "2i", 0.4774, 0.8216, 0.3277], ["O", "2i", 0.0962, 0.7849, 0.0773], ["O", "2i", 0.1353, 0.5399, 0.0538], ["O", "2i", 0.2684, 0.5293, 0.2391], ["N", "2i", 0.0742, 0.2017, 0.3063], ["N", "2i", 0.1548, 0.7901, 0.5347], ["N", "2i", 0.1675, 0.6168, 0.1254], ["N", "2i", 0.1632, 0.8143, 0.7623], ["N", "2i", 0.2947, 0.2158, 0.8857], ["N", "2i", 0.3426, 0.9312, 0.9238], ["N", "2i", 0.4951, 0.0412, 0.7482], ["H", "2i", 0.1368, 0.7598, 0.3363], ["H", "2i", 0.1395, 0.2663, 0.6132], ["H", "2i", 0.1101, 0.8186, 0.8603], ["H", "2i", 0.2725, 0.2285, 0.376], ["H", "2i", 0.255, 0.4703, 0.8368], ["H", "2i", 0.2414, 0.955, 0.9887], ["H", "2i", 0.3466, 0.8947, 0.6576], ["H", "2i", 0.379, 0.8435, 0.4073], ["H", "2i", 0.4075, 0.6668, 0.9851], ["H", "2i", 0.4223, 0.6638, 0.7228], ["H", "2i", 0.4558, 0.4529, 0.6294], ["H", "2i", 0.4403, 0.2762, 0.1202]], "relaxed_in": "r²SCAN+rVV10", "starting_structure": "a measured one from the Crystallography Open Database"}, "values": {"refractive_index_at_long_wavelengths": 1.76, "electronic_permittivity": 3.11, "refractive_index_at_589_nm": 1.8, "refractive_index_at_589_nm_by_polarisation": {"at 56° from a": 1.71, "at 47° from a": 1.84, "at 30° from b": 1.86}, "birefringence_at_long_wavelengths": 0.133, "birefringence_at_589_nm": 0.144, "abbe_number": 25, "onset_of_direct_absorption_at_1_per_μm_eV": 3.82, "onset_above_band_gap_eV": 0.03, "onset_of_direct_absorption_at_10_per_μm_eV": 4.45, "direct_absorption_at_589_nm_per_μm": 0, "efficiency_of_an_ideal_solar_cell_0.5_μm_thick_by_direct_absorption_percent": 0.2}, "ground_state": {"method": "r²SCAN+rVV10", "program": "dft", "energy_above_hull_meV_per_atom": 317, "magnetic_order": "none"}, "notes_on_the_results": {"notes": ["Every transition is moved up by 1.20 eV, which makes the least direct gap 3.82 eV, as in HSE06. The band gap in HSE06 is 3.79 eV, and without phonons nothing is absorbed between the two.", "The transition across r²SCAN+rVV10's least direct gap, at the zone-boundary point k = (0, 0.5, 0), is weak: its Kane energy 2|p|²/m is 0.05 eV, as a mean over polarisations. The first transition at that point whose mean Kane energy is 1 eV or more lies 1.87 eV higher.", "Some polarisation reaches 1 per μm at 3.82 eV, and at 4.29 eV all of them do, a spread of 0.47 eV. The first polarisation lies at 61° from a and the last at 17° from a, 46° apart.", "Up to 11 eV, the mean ε₂, smoothed by 0.1 eV, has 5 peaks, of which the lowest in energy and the most prominent are 1.5 at 4.7 eV, 4.9 at 6.0 eV, 3.5 at 7.0 eV and 2.0 at 8.7 eV.", "The remaining notes are on the crystal's structure and ground state.", "Its volume ends 6% smaller than in the measured structure from which it began. The calculation leaves out thermal and zero-point expansion."]}, "run_times": {"this_property": ["HSE06 single point with band energies (66 atoms, 18 k-points, bands at 7 k-points): 90 s on 32 vCPUs (Intel Xeon).", "r²SCAN+rVV10 single point with independent-particle optics (66 atoms, 36 k-points, 280 bands, k·p interpolation between the k-points): 51 s on 16 vCPUs (Intel Xeon).", "r²SCAN+rVV10 single point with independent-particle optics (66 atoms, 36 k-points, 1 k-point for the optics, 91 empty bands): 61 s on 16 vCPUs (Intel Xeon).", "Together these used 78 vCPU-minutes."]}}